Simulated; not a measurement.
{"formula": "Y3PdSi3", "space_group": "C2/m", "property": "orbital make-up of the electronic states", "method": {"name": "r²SCAN, with Löwdin's projections of the states", "program": "our DFT code", "known_error": "In our tests on 61 crystals, our DFT code and VASP agreed within 0.05 eV on a centre and 1 point on a share nine times in ten, but another choice of orbitals often changes a share by 10 to 60% of itself, and typically moves a centre by 0.1 eV, or by 0.3 for an early metal's d and 0.7 for a metal's p."}, "notes": ["Our DFT code projects the states on free atoms' orbitals, made orthogonal by Löwdin's method, and our own script averages over energy, so counts and shares are approximate.", "A shell's centre is the mean energy of the middle 80% of its filled states, over all its element's atoms, and its marks are the means around their 10% and 90% points. Its count includes its share of the bonds, so a formally empty shell has one too.", "Energies are from the Fermi level, and states are counted down to −12 eV, or −17 for Y 4d and Si 3p. A shell may have gaps between its marks, so its centre is a mean and needn't be a level. Weight in a distant band can pull a mark far out, and the centre too.", "Densities of states are of both spins, and are converged to about 5%, except beside narrow peaks and in dips. Those at the Fermi level are averaged over about 0.1 eV, so beside a steep edge they take in its tail.", "The rest of the states lies in shells that aren't named, such as most elements' outer s, or in no orbital, as between the atoms. Most metals' empty p shells aren't projected on, so their neighbours' counts and shares take in part of that weight.", "The d shell of Y is wide enough to take in part of the neighbours' states, so its weight in the filled states and at the Fermi level can be too high."], "values": {"filled_shells": {"Y 4d": {"electrons_per_atom": 2.1, "centre_eV": -2.2, "lower_mark_eV": -6.8, "upper_mark_eV": -0.2}, "Pd 4d": {"electrons_per_atom": 9.2, "centre_eV": -3.71, "lower_mark_eV": -5.0, "upper_mark_eV": -2.0}, "Si 3p": {"electrons_per_atom": 3.0, "centre_eV": -2.85, "lower_mark_eV": -5.8, "upper_mark_eV": -0.9}}, "states_at_the_fermi_level_per_eV_per_atom": 0.45, "mean_states_per_eV_per_atom_in_ranges_from_the_fermi_level": {"−1.5 to 0 eV": 0.52, "−0.3 to 0 eV": 0.6, "0 to 0.3 eV": 0.35, "0 to 1.5 eV": 0.42}, "shares_at_the_fermi_level_percent": {"Y 4d": 65, "Si 3p": 21, "Pd 4d": 6, "the rest": 7}, "states_at_the_fermi_level_per_eV_per_atom_of_its_element": {"Y 4d": 0.69, "Pd 4d": 0.19, "Si 3p": 0.23}}, "structure": {"cell": {"a": 10.522, "b": 4.255, "c": 13.674, "beta": 110.41}, "sites": [["Y", "4i", 0.0283, 0, 0.3774], ["Y", "4i", 0.1037, 0, 0.9231], ["Y", "4i", 0.2434, 0, 0.2261], ["Pd", "4i", 0.2538, 0, 0.5974], ["Si", "4i", 0.3766, 0, 0.4553], ["Si", "4i", 0.3881, 0, 0.9243], ["Si", "4i", 0.4608, 0, 0.7696]], "relaxed_in": "r²SCAN", "starting_structure": "a calculated one from the Alexandria database"}, "ground_state": {"method": "r²SCAN", "program": "our DFT code", "energy_above_hull_meV_per_atom": 0, "magnetic_order": "none"}, "notes_on_the_results": {"notes": ["Within 1.5 eV of the Fermi level the density of states, per eV and atom and averaged over about 0.1 eV, is highest (0.70) at −0.30 eV. It stays above half of that from −0.62 to +0.13 eV. Within 1.5 eV of the Fermi level it is lowest (0.32) at +0.20 eV."]}, "run_times": {"this_property": ["Our DFT code, r²SCAN single point with density of states (14 atoms, 9×9×9 k-mesh, 17×17×17 k-mesh for the density of states): 8.3 min on 16 vCPUs (AMD EPYC)."]}}